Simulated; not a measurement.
{"material": "amorphous Al₀.₆Si₀.₄O₁.₇ on InAlAs₂", "family": "amorphous insulators on silicon, germanium and other cubic channels", "design": {"channel": "InAlAs2", "host": "Al", "guest": "Si", "share": 0.4, "nitrogen": 0}, "what": "one periodic stack of amorphous Al₀.₆Si₀.₄O₁.₇ and InAlAs₂(001), with two interfaces", "formula": "Al60In24As40O114Si24", "method": "A stack is periodic, with two abrupt interfaces on InAlAs₂(001), and has no native oxide, interlayer, hydrogen or fixed charge. Both of the channel's faces end in Al and In. The insulator has just enough extra anions to take the electrons of the faces' cut bonds. The channel is an unstrained, ordered cell of eight atoms, and not a random alloy. The insulator was melted and quenched between the faces by the learned potential PET-MAD, with every mass set to 25 u, under restraints that keep the channel whole, its back bonds free of anions, the anions apart and the film unpolarised. Then r²SCAN relaxed it for up to about eight steps at one k-point, with the channel's inner planes held, and lined up the two sides by the potentials at their atoms. The insulator's edges are medians over 6 cells of the glass alone, which PET-MAD quenched and r²SCAN relaxed. They are from PBE0 with 1/ε∞ of exact exchange, in one snapshot of PET-MAD's zero-point and 300 K vibrations. The channel's edges are HSE06's at r²SCAN's lattice, with the valence edge raised as spin–orbit coupling raises r²SCAN's. The code is our DFT code, but for the channel's lattice and spin–orbit shift and the glass's ε∞, which are VASP's.", "check_against_measurements": {"summary": "This method failed its check, against internal photoemission from one group on 12 channels and photoemission from seven groups on silicon. Between channels, a change in the insulator's conduction edge over the channel's valence edge was 0.68 eV off (root mean square), where 0.5 was allowed and predicting no change gives 0.70. A change of insulator was 0.69 eV off for electrons, against 0.64, and 0.87 for holes, against 0.92. Without silica, both were about twice as far off as predicting no change. Against internal photoemission, the conduction edges of insulators other than silica lay 0.5 eV too low on silicon, on average, and 0.5 eV too high on germanium. Barriers for holes were 0.7 eV too high on average, and Al₂O₃'s and HfO₂'s on silicon 0.9 to 2.3 eV too high. Nine of the alloy channels weren't compared, SiGe among them. The channel's gap, which the barrier for electrons subtracts, is unchecked, as are the density, the permittivity and the bonds.", "properties": {}}, "caveats": ["The potential feels no long-range field, and it sets where the ions near the interface end up, and so the interface's dipole. Melting eight pairs again in r²SCAN moved their mean barriers by up to 0.7 eV, and the standard errors leave that out.", "A stack has a gap if r²SCAN gives it over 0.3 eV at its one k-point. The others are averaged in, and the mean is unsound if they are the majority.", "By our own rule, a cell is partly crystallised if its cations' strongest Bragg peak is over half a perfect crystal's. Glassy ones have 0.15 to 0.4 of it, and some lie between.", "The hybrid's gaps of these glasses can miss those of real films by about 2 eV either way. Silica's is 9.9 eV against a measured 8.9 (Afanas'ev and Stesmans, 2000)."], "against_photoemission": "This very pair wasn't compared. In the check's Al₂O₃ on InAlAs₂, the insulator's conduction edge over the channel's valence edge is 0.50 eV below one group's measured value, and the barrier for holes is 1.56 eV above what follows from that group's gap of the insulator. This design may miss by another amount.", "this_stack": {"electron_barrier_ev": 2.397, "hole_barrier_ev": 4.38, "r2scan_gap_at_one_k_point_ev": 1.276}, "mean_of_all_stacks": {"electron_barrier_ev": 2.585, "hole_barrier_ev": 4.193, "percent_with_a_gap": 100.0}, "partly_crystallised": false, "strongest_bragg_peak_of_the_cations": 0.223, "mean_atom_of_the_channel_faces": {"bonds_to_insulator_anions": 1.938, "bonds_to_insulator_cations": 0.188, "bonds_along_the_face": 0.0, "share_with_under_four_bonds": 0.125}, "largest_force_left_ev_angstrom": 0.067, "quench_ps": 13.8, "structure_from_learned_potential": {"lattice_angstrom": [[11.771, 0.0, 0.0], [0.0, 11.771, 0.0], [0.0, 0.0, 33.585]], "sites_fractional": [["Al", 0.0037, 0.0357, 0.4322], ["In", 0.2514, 0.2238, 0.4455], ["Al", 0.012, 0.5276, 0.436], ["In", 0.217, 0.7324, 0.4313], ["Al", 0.4817, 0.025, 0.4355], ["In", 0.6907, 0.226, 0.4357], ["Al", 0.5238, 0.5199, 0.4434], ["In", 0.7315, 0.7356, 0.4302], ["As", 0.1152, 0.3668, 0.401], ["As", 0.3788, 0.1386, 0.388], ["As", 0.103, 0.8851, 0.3925], ["As", 0.3924, 0.6322, 0.3979], ["As", 0.6, 0.3813, 0.3918], ["As", 0.8657, 0.1394, 0.3947], ["As", 0.5932, 0.8789, 0.3957], ["As", 0.8874, 0.6345, 0.3887], ["Al", 0.0012, 0.2548, 0.352], ["In", 0.2489, 0.9996, 0.3494], ["Al", 0.0003, 0.7547, 0.3475], ["In", 0.2512, 0.4944, 0.3552], ["Al", 0.4996, 0.255, 0.3472], ["In", 0.7433, 0.9935, 0.3516], ["Al", 0.4951, 0.7512, 0.3499], ["In", 0.7503, 0.4984, 0.3505], ["As", 0.1142, 0.125, 0.3067], ["As", 0.3858, 0.375, 0.3067], ["As", 0.1142, 0.625, 0.3067], ["As", 0.3858, 0.875, 0.3067], ["As", 0.6142, 0.125, 0.3067], ["As", 0.8858, 0.375, 0.3067], ["As", 0.6142, 0.625, 0.3067], ["As", 0.8858, 0.875, 0.3067], ["Al", 0.0, 0.0, 0.2629], ["In", 0.25, 0.25, 0.2629], ["Al", 0.0, 0.5, 0.2629], ["In", 0.25, 0.75, 0.2629], ["Al", 0.5, 0.0, 0.2629], ["In", 0.75, 0.25, 0.2629], ["Al", 0.5, 0.5, 0.2629], ["In", 0.75, 0.75, 0.2629], ["As", 0.1142, 0.375, 0.2191], ["As", 0.3858, 0.125, 0.2191], ["As", 0.1142, 0.875, 0.2191], ["As", 0.3858, 0.625, 0.2191], ["As", 0.6142, 0.375, 0.2191], ["As", 0.8858, 0.125, 0.2191], ["As", 0.6142, 0.875, 0.2191], ["As", 0.8858, 0.625, 0.2191], ["Al", 0.0, 0.25, 0.1752], ["In", 0.25, 0.0, 0.1752], ["Al", 0.0, 0.75, 0.1752], ["In", 0.25, 0.5, 0.1752], ["Al", 0.5, 0.25, 0.1752], ["In", 0.75, 0.0, 0.1752], ["Al", 0.5, 0.75, 0.1752], ["In", 0.75, 0.5, 0.1752], ["As", 0.1142, 0.125, 0.1314], ["As", 0.3858, 0.375, 0.1314], ["As", 0.1142, 0.625, 0.1314], ["As", 0.3858, 0.875, 0.1314], ["As", 0.6142, 0.125, 0.1314], ["As", 0.8858, 0.375, 0.1314], ["As", 0.6142, 0.625, 0.1314], ["As", 0.8858, 0.875, 0.1314], ["Al", 0.0062, 0.995, 0.0881], ["In", 0.2551, 0.2488, 0.0827], ["Al", 0.997, 0.5025, 0.0885], ["In", 0.2594, 0.7412, 0.0896], ["Al", 0.5073, 0.9959, 0.0873], ["In", 0.7458, 0.2525, 0.0871], ["Al", 0.5016, 0.4941, 0.086], ["In", 0.7541, 0.7458, 0.0847], ["As", 0.1094, 0.3883, 0.0401], ["As", 0.4048, 0.1183, 0.0417], ["As", 0.1183, 0.86, 0.0489], ["As", 0.3948, 0.6239, 0.0413], ["As", 0.6094, 0.3696, 0.0387], ["As", 0.8909, 0.1277, 0.0478], ["As", 0.6157, 0.8731, 0.0387], ["As", 0.9042, 0.6303, 0.0423], ["Al", 0.9783, 0.2629, 0.9992], ["In", 0.2848, 0.9543, 0.011], ["Al", 0.0289, 0.7904, 0.9817], ["In", 0.2032, 0.57, 0.004], ["Al", 0.5264, 0.2197, 0.9898], ["In", 0.7532, 0.0161, 0.002], ["Al", 0.4911, 0.7587, 0.9914], ["In", 0.7755, 0.4852, 0.0071], ["O", 0.7476, 0.0956, 0.7343], ["O", 0.8499, 0.6746, 0.8859], ["O", 0.0262, 0.0175, 0.9068], ["O", 0.0057, 0.3622, 0.6577], ["Al", 0.3533, 0.2627, 0.9121], ["Si", 0.07, 0.072, 0.8102], ["O", 0.1566, 0.7105, 0.9659], ["O", 0.7227, 0.4177, 0.7667], ["O", 0.9916, 0.7456, 0.7405], ["O", 0.3743, 0.2467, 0.8002], ["O", 0.8722, 0.474, 0.6048], ["Si", 0.1676, 0.0562, 0.667], ["Si", 0.8247, 0.5599, 0.5687], ["Al", 0.5124, 0.5585, 0.8278], ["O", 0.4437, 0.47, 0.4803], ["O", 0.0327, 0.552, 0.7037], ["O", 0.5631, 0.1283, 0.4641], ["Al", 0.8372, 0.9849, 0.7671], ["Al", 0.5181, 0.6245, 0.9108], ["Al", 0.6395, 0.1126, 0.7712], ["O", 0.8163, 0.4417, 0.6961], ["O", 0.7111, 0.3105, 0.9115], ["O", 0.8324, 0.7921, 0.6106], ["Al", 0.4764, 0.9323, 0.8112], ["Si", 0.8934, 0.0205, 0.9038], ["Al", 0.4418, 0.1353, 0.4995], ["O", 0.5587, 0.7021, 0.9519], ["Si", 0.4704, 0.2084, 0.8295], ["Al", 0.7213, 0.1566, 0.9244], ["O", 0.4472, 0.9906, 0.9183], ["Al", 0.7894, 0.314, 0.5291], ["O", 0.8488, 0.1508, 0.8885], ["Al", 0.7582, 0.4752, 0.6472], ["O", 0.8982, 0.4868, 0.4628], ["O", 0.7681, 0.9738, 0.6686], ["O", 0.1606, 0.7603, 0.8312], ["O", 0.0207, 0.1784, 0.8327], ["O", 0.9076, 0.7325, 0.9594], ["O", 0.283, 0.6024, 0.6245], ["O", 0.8883, 0.0924, 0.5854], ["Al", 0.3981, 0.2729, 0.749], ["O", 0.5915, 0.205, 0.8072], ["Al", 0.3104, 0.6567, 0.6716], ["Si", 0.8284, 0.068, 0.6945], ["O", 0.5302, 0.9794, 0.6801], ["O", 0.6081, 0.4253, 0.8377], ["O", 0.384, 0.5048, 0.8458], ["Si", 0.3098, 0.512, 0.8853], ["O", 0.7976, 0.5285, 0.9414], ["Al", 0.2776, 0.759, 0.935], ["O", 0.7944, 0.8495, 0.7528], ["Si", 0.8285, 0.9342, 0.5014], ["O", 0.8082, 0.3092, 0.8268], ["O", 0.3724, 0.8218, 0.5302], ["Si", 0.9776, 0.1713, 0.5625], ["O", 0.7259, 0.3347, 0.4828], ["Al", 0.4051, 0.4032, 0.5239], ["O", 0.4519, 0.0664, 0.8412], ["O", 0.4054, 0.5953, 0.7037], ["O", 0.9229, 0.6509, 0.5581], ["O", 0.285, 0.144, 0.8949], ["Al", 0.2488, 0.8491, 0.7156], ["Al", 0.8374, 0.3864, 0.9276], ["Si", 0.8707, 0.6311, 0.8414], ["O", 0.9511, 0.9799, 0.4792], ["O", 0.082, 0.0541, 0.6284], ["O", 0.4466, 0.9557, 0.6092], ["O", 0.7584, 0.0403, 0.5196], ["O", 0.8717, 0.1721, 0.6683], ["O", 0.2701, 0.2611, 0.727], ["O", 0.5316, 0.4794, 0.9164], ["O", 0.5522, 0.6597, 0.8621], ["O", 0.75, 0.6199, 0.654], ["O", 0.1152, 0.1058, 0.7642], ["O", 0.948, 0.3679, 0.8892], ["O", 0.8702, 0.3428, 0.9761], ["Si", 0.7221, 0.7123, 0.6212], ["Si", 0.2151, 0.8701, 0.8117], ["O", 0.6176, 0.5341, 0.7105], ["O", 0.1229, 0.0905, 0.4598], ["Al", 0.0026, 0.2105, 0.6497], ["O", 0.578, 0.9104, 0.8509], ["O", 0.2951, 0.053, 0.6523], ["O", 0.2611, 0.865, 0.9007], ["O", 0.0492, 0.1829, 0.9667], ["Si", 0.7321, 0.4146, 0.8147], ["O", 0.7619, 0.8609, 0.4701], ["O", 0.1678, 0.9914, 0.8291], ["Si", 0.5947, 0.3173, 0.5894], ["O", 0.6612, 0.5752, 0.4577], ["O", 0.1571, 0.8623, 0.5049], ["Al", 0.7502, 0.0902, 0.5687], ["Al", 0.6469, 0.9381, 0.645], ["O", 0.6217, 0.7991, 0.6308], ["Al", 0.3875, 0.9376, 0.5614], ["O", 0.0734, 0.0714, 0.5467], ["Al", 0.5837, 0.373, 0.8887], ["O", 0.1094, 0.17, 0.6853], ["O", 0.1195, 0.6105, 0.4525], ["O", 0.3617, 0.8172, 0.9761], ["O", 0.0058, 0.9337, 0.9801], ["Al", 0.5125, 0.0872, 0.5958], ["O", 0.039, 0.8366, 0.5868], ["O", 0.6505, 0.0302, 0.6009], ["O", 0.4781, 0.2679, 0.8738], ["O", 0.1341, 0.5914, 0.7736], ["O", 0.0086, 0.5583, 0.926], ["Si", 0.864, 0.7361, 0.7605], ["O", 0.4553, 0.0687, 0.5469], ["O", 0.2078, 0.6807, 0.5547], ["O", 0.7838, 0.5357, 0.8282], ["Al", 0.7635, 0.482, 0.4788], ["Si", 0.8909, 0.6299, 0.9297], ["O", 0.4653, 0.3959, 0.7373], ["O", 0.9216, 0.2478, 0.5282], ["O", 0.1752, 0.8749, 0.7631], ["O", 0.2858, 0.3964, 0.9089], ["Si", 0.2348, 0.5619, 0.5814], ["O", 0.222, 0.0197, 0.9593], ["O", 0.3434, 0.6269, 0.9136], ["O", 0.7111, 0.6303, 0.5803], ["O", 0.501, 0.1521, 0.7337], ["O", 0.3132, 0.4797, 0.5545], ["Al", 0.1312, 0.6207, 0.8234], ["O", 0.3596, 0.9575, 0.7217], ["Al", 0.3908, 0.9396, 0.6584], ["O", 0.3575, 0.2601, 0.4995], ["Si", 0.9202, 0.7836, 0.574], ["O", 0.238, 0.9192, 0.5729], ["Al", 0.0619, 0.9682, 0.7435], ["O", 0.8061, 0.6197, 0.7451], ["O", 0.6485, 0.1506, 0.9717], ["O", 0.5181, 0.2231, 0.6114], ["O", 0.3746, 0.028, 0.4717], ["O", 0.5097, 0.5851, 0.7769], ["O", 0.5466, 0.9745, 0.7664], ["O", 0.8077, 0.0333, 0.9428], ["Si", 0.4906, 0.5282, 0.7333], ["Al", 0.9119, 0.2505, 0.8562], ["Al", 0.0439, 0.486, 0.8839], ["O", 0.5277, 0.368, 0.552], ["Al", 0.9726, 0.4193, 0.7052], ["O", 0.9743, 0.9796, 0.7919], ["O", 0.995, 0.5664, 0.8411], ["O", 0.8787, 0.7294, 0.8089], ["Si", 0.5212, 0.0125, 0.8813], ["Al", 0.101, 0.9669, 0.5878], ["O", 0.0269, 0.2597, 0.5963], ["Si", 0.4803, 0.0184, 0.7253], ["Al", 0.7181, 0.9789, 0.8509], ["O", 0.9307, 0.0095, 0.7209], ["Si", 0.2375, 0.8047, 0.5394], ["O", 0.3301, 0.8095, 0.6692], ["O", 0.3515, 0.8651, 0.8081], ["Si", 0.7369, 0.5089, 0.7312], ["O", 0.113, 0.4989, 0.5878], ["O", 0.4393, 0.26, 0.9533], ["O", 0.1944, 0.7045, 0.7079], ["O", 0.7907, 0.47, 0.5333], ["Si", 0.0881, 0.6434, 0.7327], ["O", 0.8766, 0.8595, 0.5374], ["O", 0.8376, 0.9309, 0.8733], ["O", 0.0178, 0.3238, 0.7395], ["O", 0.6596, 0.3983, 0.6201], ["Al", 0.0757, 0.0436, 0.9557], ["Al", 0.0164, 0.4153, 0.6096], ["O", 0.7047, 0.2407, 0.5649], ["Al", 0.1319, 0.2347, 0.7352], ["O", 0.1791, 0.5337, 0.8656], ["Al", 0.2929, 0.0061, 0.9133], ["Al", 0.0938, 0.9966, 0.5002], ["O", 0.7393, 0.0331, 0.8039], ["O", 0.6427, 0.0774, 0.8863], ["O", 0.1409, 0.9488, 0.6965]]}, "structure_after_r2scan": {"lattice_angstrom": [[11.771, 0.0, 0.0], [0.0, 11.771, 0.0], [0.0, 0.0, 33.585]], "sites_fractional": [["Al", 0.0074, 0.0314, 0.4329], ["In", 0.252, 0.2249, 0.446], ["Al", 0.014, 0.5275, 0.4381], ["In", 0.2185, 0.7309, 0.4335], ["Al", 0.4845, 0.019, 0.4366], ["In", 0.6926, 0.2224, 0.4357], ["Al", 0.526, 0.517, 0.4448], ["In", 0.7328, 0.7314, 0.4312], ["As", 0.1159, 0.3667, 0.402], ["As", 0.3802, 0.1356, 0.3896], ["As", 0.1051, 0.8816, 0.3933], ["As", 0.3932, 0.6311, 0.3995], ["As", 0.601, 0.3796, 0.3926], ["As", 0.8691, 0.1374, 0.3959], ["As", 0.5956, 0.8745, 0.3963], ["As", 0.8891, 0.6317, 0.39], ["Al", 0.0014, 0.2546, 0.352], ["In", 0.2488, 0.999, 0.3496], ["Al", 0.9993, 0.7537, 0.3479], ["In", 0.2519, 0.4946, 0.3553], ["Al", 0.4989, 0.2538, 0.3478], ["In", 0.7448, 0.9936, 0.3519], ["Al", 0.4943, 0.7494, 0.35], ["In", 0.7506, 0.4979, 0.3506], ["As", 0.1142, 0.125, 0.3067], ["As", 0.3858, 0.375, 0.3067], ["As", 0.1142, 0.625, 0.3067], ["As", 0.3858, 0.875, 0.3067], ["As", 0.6142, 0.125, 0.3067], ["As", 0.8858, 0.375, 0.3067], ["As", 0.6142, 0.625, 0.3067], ["As", 0.8858, 0.875, 0.3067], ["Al", 0.0, 0.0, 0.2629], ["In", 0.25, 0.25, 0.2629], ["Al", 0.0, 0.5, 0.2629], ["In", 0.25, 0.75, 0.2629], ["Al", 0.5, 0.0, 0.2629], ["In", 0.75, 0.25, 0.2629], ["Al", 0.5, 0.5, 0.2629], ["In", 0.75, 0.75, 0.2629], ["As", 0.1142, 0.375, 0.2191], ["As", 0.3858, 0.125, 0.2191], ["As", 0.1142, 0.875, 0.2191], ["As", 0.3858, 0.625, 0.2191], ["As", 0.6142, 0.375, 0.2191], ["As", 0.8858, 0.125, 0.2191], ["As", 0.6142, 0.875, 0.2191], ["As", 0.8858, 0.625, 0.2191], ["Al", 0.0, 0.25, 0.1752], ["In", 0.25, 0.0, 0.1752], ["Al", 0.0, 0.75, 0.1752], ["In", 0.25, 0.5, 0.1752], ["Al", 0.5, 0.25, 0.1752], ["In", 0.75, 0.0, 0.1752], ["Al", 0.5, 0.75, 0.1752], ["In", 0.75, 0.5, 0.1752], ["As", 0.1142, 0.125, 0.1314], ["As", 0.3858, 0.375, 0.1314], ["As", 0.1142, 0.625, 0.1314], ["As", 0.3858, 0.875, 0.1314], ["As", 0.6142, 0.125, 0.1314], ["As", 0.8858, 0.375, 0.1314], ["As", 0.6142, 0.625, 0.1314], ["As", 0.8858, 0.875, 0.1314], ["Al", 0.0071, 0.994, 0.0882], ["In", 0.2549, 0.2481, 0.0836], ["Al", 0.9984, 0.501, 0.0884], ["In", 0.2607, 0.7396, 0.0899], ["Al", 0.5077, 0.995, 0.0873], ["In", 0.7464, 0.2524, 0.0874], ["Al", 0.5025, 0.4928, 0.086], ["In", 0.7552, 0.7442, 0.0853], ["As", 0.1111, 0.3846, 0.0407], ["As", 0.4037, 0.1186, 0.0425], ["As", 0.1185, 0.8571, 0.0492], ["As", 0.395, 0.6213, 0.0417], ["As", 0.6097, 0.3678, 0.0387], ["As", 0.8918, 0.1274, 0.0485], ["As", 0.617, 0.8708, 0.039], ["As", 0.9056, 0.6312, 0.0429], ["Al", 0.9793, 0.261, 0.0003], ["In", 0.2858, 0.9524, 0.0119], ["Al", 0.0324, 0.7893, 0.9822], ["In", 0.2059, 0.5637, 0.0041], ["Al", 0.527, 0.2164, 0.9909], ["In", 0.7546, 0.0154, 0.0032], ["Al", 0.4915, 0.7547, 0.9927], ["In", 0.7762, 0.4851, 0.0078], ["O", 0.7557, 0.0897, 0.7363], ["O", 0.8569, 0.6731, 0.8866], ["O", 0.0291, 0.0187, 0.9071], ["O", 0.011, 0.3546, 0.6582], ["Al", 0.3561, 0.258, 0.9126], ["Si", 0.0741, 0.0668, 0.811], ["O", 0.1595, 0.7082, 0.9671], ["O", 0.7287, 0.4146, 0.7679], ["O", 0.9967, 0.7403, 0.741], ["O", 0.3804, 0.2395, 0.8007], ["O", 0.8798, 0.4667, 0.6056], ["Si", 0.1738, 0.0466, 0.6677], ["Si", 0.8306, 0.5515, 0.5692], ["Al", 0.5151, 0.5534, 0.829], ["O", 0.4497, 0.4656, 0.4825], ["O", 0.0382, 0.5451, 0.7051], ["O", 0.566, 0.1237, 0.4647], ["Al", 0.8416, 0.9778, 0.7684], ["Al", 0.52, 0.6195, 0.912], ["Al", 0.6442, 0.1045, 0.7723], ["O", 0.8228, 0.4345, 0.6972], ["O", 0.7134, 0.3071, 0.9127], ["O", 0.8416, 0.7823, 0.612], ["Al", 0.4811, 0.9246, 0.8124], ["Si", 0.8961, 0.0186, 0.9048], ["Al", 0.4459, 0.1309, 0.4998], ["O", 0.5586, 0.6962, 0.9534], ["Si", 0.4758, 0.2017, 0.8304], ["Al", 0.723, 0.1539, 0.9255], ["O", 0.4492, 0.9866, 0.9197], ["Al", 0.7945, 0.3059, 0.5293], ["O", 0.8502, 0.1468, 0.8882], ["Al", 0.7674, 0.467, 0.6475], ["O", 0.9025, 0.4837, 0.4656], ["O", 0.771, 0.9674, 0.6707], ["O", 0.1632, 0.7545, 0.8331], ["O", 0.0258, 0.1745, 0.8333], ["O", 0.9116, 0.7282, 0.9605], ["O", 0.2891, 0.5967, 0.6262], ["O", 0.8954, 0.0861, 0.5871], ["Al", 0.4058, 0.2634, 0.7495], ["O", 0.5976, 0.1975, 0.8085], ["Al", 0.3154, 0.6506, 0.6733], ["Si", 0.8347, 0.0606, 0.696], ["O", 0.5331, 0.9692, 0.6811], ["O", 0.6111, 0.4203, 0.8384], ["O", 0.3869, 0.4995, 0.8469], ["Si", 0.3122, 0.5075, 0.8863], ["O", 0.8008, 0.5262, 0.9418], ["Al", 0.28, 0.7558, 0.9361], ["O", 0.7979, 0.8429, 0.7539], ["Si", 0.8342, 0.9281, 0.5021], ["O", 0.8133, 0.3081, 0.8282], ["O", 0.3798, 0.8125, 0.5308], ["Si", 0.9842, 0.1631, 0.5631], ["O", 0.7302, 0.3283, 0.4835], ["Al", 0.411, 0.3956, 0.5253], ["O", 0.4564, 0.0603, 0.842], ["O", 0.4087, 0.5862, 0.7054], ["O", 0.9278, 0.6432, 0.5582], ["O", 0.2881, 0.1399, 0.8952], ["Al", 0.2558, 0.8434, 0.7176], ["Al", 0.8399, 0.3834, 0.9287], ["Si", 0.8754, 0.6269, 0.8423], ["O", 0.9569, 0.9728, 0.4802], ["O", 0.09, 0.0427, 0.629], ["O", 0.4532, 0.9473, 0.6084], ["O", 0.7661, 0.0352, 0.5207], ["O", 0.8794, 0.1646, 0.67], ["O", 0.2788, 0.2473, 0.7273], ["O", 0.5344, 0.4744, 0.9174], ["O", 0.5534, 0.6547, 0.8633], ["O", 0.7587, 0.6113, 0.6555], ["O", 0.1195, 0.0987, 0.7649], ["O", 0.9518, 0.3622, 0.8908], ["O", 0.8708, 0.3412, 0.9776], ["Si", 0.7306, 0.7037, 0.6225], ["Si", 0.2186, 0.864, 0.8134], ["O", 0.6223, 0.5276, 0.7117], ["O", 0.1268, 0.0867, 0.4609], ["Al", 0.0089, 0.2029, 0.6502], ["O", 0.581, 0.9042, 0.8527], ["O", 0.3026, 0.0428, 0.6546], ["O", 0.263, 0.862, 0.902], ["O", 0.0514, 0.1812, 0.9682], ["Si", 0.7359, 0.4122, 0.8158], ["O", 0.7645, 0.8552, 0.4717], ["O", 0.1714, 0.9862, 0.8303], ["Si", 0.602, 0.3085, 0.5908], ["O", 0.6639, 0.5714, 0.4597], ["O", 0.1637, 0.8546, 0.5056], ["Al", 0.7578, 0.0825, 0.5697], ["Al", 0.653, 0.93, 0.6459], ["O", 0.6302, 0.7904, 0.6326], ["Al", 0.3953, 0.9319, 0.56], ["O", 0.0795, 0.063, 0.5474], ["Al", 0.5869, 0.3687, 0.8894], ["O", 0.1158, 0.1613, 0.6855], ["O", 0.1206, 0.6102, 0.4558], ["O", 0.363, 0.8148, 0.9774], ["O", 0.0072, 0.932, 0.9796], ["Al", 0.5207, 0.0795, 0.5959], ["O", 0.046, 0.8276, 0.5867], ["O", 0.6581, 0.021, 0.6018], ["O", 0.4827, 0.2622, 0.8746], ["O", 0.1372, 0.5866, 0.7749], ["O", 0.0124, 0.5531, 0.9271], ["Si", 0.869, 0.7303, 0.7609], ["O", 0.462, 0.0644, 0.5474], ["O", 0.2154, 0.6738, 0.5564], ["O", 0.7845, 0.5336, 0.8305], ["Al", 0.7661, 0.4761, 0.4795], ["Si", 0.8956, 0.6266, 0.9303], ["O", 0.4722, 0.3876, 0.739], ["O", 0.9273, 0.2403, 0.5294], ["O", 0.1792, 0.8675, 0.7649], ["O", 0.2893, 0.3922, 0.9103], ["Si", 0.2422, 0.5553, 0.583], ["O", 0.2241, 0.0191, 0.9601], ["O", 0.3454, 0.622, 0.9148], ["O", 0.7178, 0.6216, 0.582], ["O", 0.509, 0.1424, 0.735], ["O", 0.3211, 0.4723, 0.5569], ["Al", 0.1337, 0.6152, 0.8247], ["O", 0.3644, 0.9492, 0.7265], ["Al", 0.3978, 0.9293, 0.6569], ["O", 0.3608, 0.2552, 0.5011], ["Si", 0.9262, 0.7756, 0.5743], ["O", 0.2461, 0.9119, 0.5733], ["Al", 0.0668, 0.9604, 0.7447], ["O", 0.8115, 0.6136, 0.7458], ["O", 0.6499, 0.1483, 0.9729], ["O", 0.5284, 0.2132, 0.6137], ["O", 0.3808, 0.0186, 0.474], ["O", 0.5136, 0.5785, 0.778], ["O", 0.5531, 0.9656, 0.7678], ["O", 0.8125, 0.0352, 0.9443], ["Si", 0.4959, 0.5203, 0.7345], ["Al", 0.9166, 0.2461, 0.8569], ["Al", 0.0474, 0.4801, 0.8851], ["O", 0.5324, 0.3582, 0.554], ["Al", 0.9795, 0.4118, 0.7058], ["O", 0.9783, 0.9742, 0.7933], ["O", 0.998, 0.5595, 0.8423], ["O", 0.8855, 0.7233, 0.8092], ["Si", 0.5237, 0.007, 0.8826], ["Al", 0.1082, 0.9576, 0.5878], ["O", 0.0353, 0.2508, 0.5971], ["Si", 0.4852, 0.0083, 0.7266], ["Al", 0.7212, 0.9734, 0.8527], ["O", 0.936, 0.9998, 0.722], ["Si", 0.2449, 0.7966, 0.54], ["O", 0.3383, 0.8026, 0.6715], ["O", 0.3554, 0.8583, 0.8111], ["Si", 0.7427, 0.5029, 0.7315], ["O", 0.1209, 0.492, 0.59], ["O", 0.439, 0.2551, 0.9544], ["O", 0.2004, 0.6985, 0.7094], ["O", 0.7943, 0.4614, 0.5346], ["Si", 0.093, 0.638, 0.7336], ["O", 0.8802, 0.8538, 0.5388], ["O", 0.839, 0.9253, 0.876], ["O", 0.0279, 0.317, 0.7398], ["O", 0.6676, 0.3896, 0.6215], ["Al", 0.0778, 0.0428, 0.956], ["Al", 0.0233, 0.4065, 0.61], ["O", 0.7115, 0.2328, 0.5662], ["Al", 0.1399, 0.2257, 0.7352], ["O", 0.182, 0.5285, 0.8667], ["Al", 0.2948, 0.0029, 0.9142], ["Al", 0.1006, 0.9895, 0.5001], ["O", 0.7435, 0.0251, 0.8054], ["O", 0.6448, 0.0718, 0.8881], ["O", 0.1472, 0.9413, 0.6981]]}, "definitions": "The barrier for holes is the channel's valence edge less the insulator's, and that for electrons is the insulator's conduction edge less the channel's. By our own rule, the glass's valence edge passes over one filled level for every 20 anions, which in oxides usually puts it 0.2 to 0.7 eV under the highest, and with nitrogen can put it further. Its conduction edge passes over up to as many empty levels that are spread over fewer than ten atoms.", "run_times": ["r²SCAN and HSE06 on the channel's crystal in our DFT code (8 atoms): 322 s on 16 vCPUs (Intel Xeon).", "melt, quench and vibrations of the glass with PET-MAD, 6 runs (116 atoms): 2,317 to 2,415 s each on 4 vCPUs (AMD EPYC).", "r²SCAN relaxation of the glass in our DFT code, 6 runs (116 atoms): 118 to 211 s each on 16 vCPUs (AMD EPYC, Intel Xeon).", "levels of the glass in our DFT code, once with HSE06 and twice with dielectric-dependent PBE0, 6 runs (116 atoms): 167 to 314 s each on 16 vCPUs (AMD EPYC, Intel Xeon).", "melt and quench of the insulator on the channel with PET-MAD, 10 runs (262 atoms): 750 to 1,568 s each on 16 vCPUs (AMD EPYC, Intel Xeon).", "r²SCAN relaxation of the stack in our DFT code, 10 runs (262 atoms): 195 to 377 s each on 16 vCPUs (AMD EPYC, Intel Xeon)."]}